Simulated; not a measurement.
{"formula": "Zr6ZnBi", "space_group": "Pm-3", "property": "magnetic moments under pressure", "method": {"name": "r²SCAN, from cells of slightly less and more volume with the shape and atoms relaxed, at 0 K", "program": "dft", "known_error": "In our tests of r²SCAN on three strongly magnetic metals, the net moment's fall with pressure was within 12% of the measured one in two of them, but three times too small in YFe₂, and in 29 crystals whose d ln m/d ln V was 1 or more, another meta-GGA found no magnetic order in half, and typically differed by a factor of two in the rest."}, "notes": ["The values leave out spin–orbit coupling."], "caution": "The crystal's structure or ground state is in some doubt; see the notes after the results.", "structure": {"cell": {"a": 5.603}, "sites": [["Zr", "6f", 0.2426, 0, 0.5], ["Zn", "1a", 0, 0, 0], ["Bi", "1b", 0.5, 0.5, 0.5]], "relaxed_in": "r²SCAN", "starting_structure": "a calculated one from the Alexandria database"}, "values": {"log_moment_slope_with_log_volume": -0.19, "hydrostatic_bulk_modulus_GPa": 99.8}, "ground_state": {"method": "r²SCAN", "program": "dft", "energy_above_hull_meV_per_atom": 92, "magnetic_order": "ferromagnetic", "kind_of_order_is_decided_in_this_method": false}, "notes_on_the_results": {"notes": ["With 2% less and more volume (steps of 0.02 in ln V), and the shape and atoms relaxed, in the same magnetic order, the pressure changes by +2.07 and −1.92 GPa, which is a bulk modulus of 99.8 GPa.", "The integral of the spin density's size, which is 0.16 μB per atom, changes by +0.55% when squeezed and by −0.20% when stretched, so d ln m/d ln V is −0.19. The net moment changes by +0.011 and −0.006 μB per formula unit.", "The remaining notes are on the crystal's structure and ground state.", "The magnetic order is undecided, since a rougher run with opposed spins, which are slight within the atomic spheres, ended near or below parallel spins and wasn't followed up. DFT often gives a metal weak moments that the real one lacks, so this one's may not be real."]}, "run_times": {"this_property": ["r²SCAN relaxation in a fixed cell, 3 runs (8 atoms, 500 k-points, spin-polarised): from 19 s (2 steps) to 35 s (3 steps) on 16 vCPUs (Intel Xeon), summing to 80 s."]}}